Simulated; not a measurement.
{"step": "SiCl2* → SiCl* + Cl*", "face": "TaSi₂(10-12)", "about": "Part of a network of reactions for the thermal atomic layer deposition of TaSi2 on itself. The slab was cut from the crystal at rev-vdW-DF2's lattice (a = 4.800, c = 6.586 Å), and is 7.6 Å thick, with its lowest 52% of atoms held and Si outermost. In rev-vdW-DF2 it had the lowest surface energy of 24 endings of 6 low-index faces that aren't polar, each in its smallest cell, at chemical potentials midway between those of the film's equilibria with its two neighbouring solids. In rev-vdW-DF2's tests of this slab with Cl, CO and an adatom, a finer k-mesh than the energies' moved an energy of adsorption by up to 0.009 eV (0.6%), a wider cell (where the site was the same) by 0.01 eV (0.7%), and more held layers by 0.06 eV (3.8%), where the percentages are of those energies' mean size.", "method": "Plane-wave PAW DFT in our DFT code. rev-vdW-DF2 made the structures and vibrations, from starts that learned potentials proposed, and r²SCAN+rVV10, optB88-vdW and RPBE are single points on those structures. optB88-vdW is close kin to rev-vdW-DF2, so their agreement shows little, and RPBE has no dispersion, so it binds large fragments too weakly. A star marks what is adsorbed. Each fragment is alone in its cell on a clean face, where a film that grows is crowded and rough. Energies are electronic, with no zero-point energy unless they say so. The slab is Ta27Si60, with its lowest 45 atoms held, in a cell of 1.53 nm² by 25 Å, with a dipole correction. Its k-mesh is 2×2 shifted for structures and 3×3 shifted for energies, which are extrapolated from a Gaussian smearing of 0.2 eV. Each energy had a search for lower electronic states. rev-vdW-DF2's also tested for a magnet, and the other methods have spin only where it found one. Wavenumbers are with the slab held still, so by the reduced mass the stretch of a bond to one of its atoms is too low, by up to about half where that atom is much the lighter. Reactants and products are each at their lowest found, and apart, from runs that aren't among those timed here. Free molecules and solids were relaxed in rev-vdW-DF2 too, in cells and meshes of their own, and each method has one cutoff for them and the slab. Atoms count as bonded within 1.22 times the sum of their covalent radii plus 0.1 Å, and hollows of different stacking aren't told apart.", "search": "The learned potential PET-MAD began 18 scans and 40 guesses with the bonds half made, and refined the lowest, which it also tried at 24 other places. Another learned potential climbed from 32 copies of the lowest tops. DFT tried 3 of the lowest paths, and a lower one may exist. Moves between sites and conformers are taken to be faster than the step. One calculator jumped between all these structures, which is the likely cause of any warning on its trajectory's energy.", "known_errors": ["Against 15 barriers of small molecules on Ru, Rh, Ir and NiAl, derived from measurements (three are those of functionals that match molecular beams, one of them RPBE), the mean absolute error was 0.41 eV (46% of the mean size) in rev-vdW-DF2, 0.50 (55%) in r²SCAN+rVV10, 0.35 (39%) in optB88-vdW and 0.16 (18%) in RPBE. On average rev-vdW-DF2 put the 7 from the gas 0.56 eV (77%) too low, the 5 splittings on the surface 0.29 eV (31%) too low and the 3 recombinations 0.28 eV (22%) too high. In rev-vdW-DF2, 29 differences between them of over 0.2 eV (0.87 on average) were 58% off, and 86% had the right sign. So rev-vdW-DF2 missed our pass mark (0.2 eV and 25%, with differences under 50% off and 85% right in sign). RPBE met it. Trends between faces are barely tested. No measured case had a halogen, a precursor or a large ligand, or was on Mo or a silicide.", "A random 162 steps were searched again on PET-MAD alone, about three times as hard and from another seed. In rev-vdW-DF2 its top was over 0.1 eV lower (about 14% of a typical barrier) in 24, and that much higher in 11. Only 10 of the lower ones were converged saddles that lead to the products, and those were at most 0.5 eV lower.", "As a test of the program alone, VASP made r²SCAN+rVV10 single points on the same structures for 1099 steps of smaller fragments without spin. Its barriers differed from our DFT code's by a mean 0.004 eV (0.6% of their mean size), and by at most 0.03."], "outcome": "The top is a saddle that was converged on DFT's forces, with a negative curvature along its mode. DFT relaxations from its two sides gave the structures before and after it. Those could stop at 0.05 eV/Å, so either may be a shelf and no true minimum. The saddle's mode hardly changes the reacting Si–Cl distance, so it's mainly another motion, such as a turn, a slide or an approach to the slab.", "top_above_the_reactants_eV": {"r²SCAN+rVV10": 0.26, "optB88-vdW": 0.32}, "top_above_the_free_molecule_eV": {"r²SCAN+rVV10": -2.05, "optB88-vdW": -1.65, "RPBE": -1.07, "signs": "agree"}, "reaction_energy_eV": {"rev-vdW-DF2": -0.74, "r²SCAN+rVV10": -0.83, "optB88-vdW": -0.6, "RPBE": -0.53, "range": "0.30 eV, 44% of their mean size (0.23 eV without RPBE)", "signs": "agree"}, "rates": {"about": "By transition-state theory, at kT/h over the highest in free energy of the top and the two sides, with no tunnelling, diffusion or count of equivalent paths. Where two fragments meet, a constant is per site, and is to be multiplied by both coverages. The adsorbate's atoms vibrate harmonically on a rigid slab, with imaginary modes and those under 50 cm⁻¹ raised to that, which understates the entropy of what is loosely bound.", "°C": [200, 300, 400], "forward": {"rev-vdW-DF2_zero_point_change_to_the_top_eV": 0.0, "rev-vdW-DF2_prefactor_over_the_top_at_300_°C_per_s": "9.6e+11", "log10_rate_constant_per_s": {"rev-vdW-DF2": [8.9, 9.5, 9.9], "r²SCAN+rVV10": [9.2, 9.7, 10.0], "optB88-vdW": [8.6, 9.2, 9.6], "RPBE": [9.0, 9.5, 9.9], "range": [0.6, 0.5, 0.4], "range_without_RPBE": [0.6, 0.5, 0.4]}}, "backward": {"rev-vdW-DF2_zero_point_change_to_the_top_eV": 0.0, "rev-vdW-DF2_prefactor_over_the_top_at_300_°C_per_s": "3.9e+12", "log10_rate_constant_per_s": {"rev-vdW-DF2": [1.7, 3.6, 4.9], "r²SCAN+rVV10": [1.0, 3.0, 4.4], "optB88-vdW": [2.8, 4.5, 5.7], "RPBE": [3.9, 5.4, 6.5], "range": [2.9, 2.4, 2.1], "range_without_RPBE": [1.8, 1.5, 1.3]}}, "from_the_gas": {"about": "Of an ideal gas that is trapped at every collision, and then either leaves or takes this step, on 15 sites a nm².", "collisions_per_site_and_s_at_10_Pa": [8100.0, 7400.0, 6800.0], "log10_chance_per_collision": {"rev-vdW-DF2": [0.0, 0.0, 0.0], "r²SCAN+rVV10": [0.0, 0.0, 0.0], "optB88-vdW": [0.0, 0.0, 0.0], "RPBE": [0.0, 0.0, 0.0], "range": [0.0, 0.0, 0.0], "range_without_RPBE": [0.0, 0.0, 0.0]}}}, "in_rev-vdW-DF2": {"apart": {"SiCl2*": "Si to 1 Si and 1 Ta", "Cl*": "Cl to 1 Si and 1 Ta", "SiCl*": "Si to 2 Si and 2 Ta"}, "along_the_path": {"before": {"eV_against_the_top_on_the_structures_mesh": -0.19, "parting_Si2–Cl3_Å": 2.08, "bonded": "Si to 2 Si and 1 Ta"}, "top": {"eV_against_the_top_on_the_structures_mesh": 0.0, "parting_Si2–Cl3_Å": 2.16, "bonded": "Si to 2 Si"}, "after": {"eV_against_the_top_on_the_structures_mesh": -0.51, "parting_Si2–Cl3_Å": 3.14, "bonded": "Si to 3 Si and 2 Ta; Cl to 1 Si and 1 Ta"}}, "at_the_top": {"bonds_to_the_slab_Å": {"Si2–Si(s)": [2.33, 2.4]}, "own_bonds_Å": {"Cl1–Si2": 2.08, "Si2–Cl3": 2.16}, "bader_charge_e": -0.3, "bader_charges_e": {"Cl1": -0.73, "Si2": 1.15, "Cl3": -0.72}, "work_function_eV": {"clean": 4.94, "with_it": 5.08}, "largest_move_of_a_slab_atom_Å": 0.15, "wavenumbers_cm-1": "34i 63 74 91 121 214 297 407 504", "structure_Å": "Cl1 0.00 0.00 3.05; Si2 1.23 0.18 1.38; Cl3 3.18 0.32 2.29; Si(s) 0.15 1.43 -0.35; Si(s) 1.41 -1.66 -0.04"}}, "notes": ["No barrier was sought between the gas and its adsorbed state."], "run_times": ["a search for a fragment's poses with the learned potential PET-MAD (90 atoms): 539 s on 16 vCPUs (AMD EPYC).", "a search for a step's saddles with the learned potential PET-MAD (90 atoms): 1,144 s on 16 vCPUs (AMD EPYC).", "rev-vdW-DF2 search for a saddle and its ends in our DFT code, with the learned potential PET-MAD choosing the steps, 2 runs (90 atoms): 230 to 1,293 s each on 16 vCPUs (AMD EPYC).", "rev-vdW-DF2 relaxation of a slab in our DFT code (87 atoms): 36 s on 16 vCPUs (AMD EPYC).", "rev-vdW-DF2 single point on a slab in our DFT code, with a search for lower electronic states, 3 runs (87 to 90 atoms): 24 to 429 s each on 16 vCPUs (AMD EPYC).", "r²SCAN+rVV10 single point on a slab in our DFT code, with a search for lower electronic states, 2 runs (87 to 90 atoms): 135 to 248 s each on 16 vCPUs (AMD EPYC).", "optB88-vdW single point on a slab in our DFT code, with a search for lower electronic states, 2 runs (87 to 90 atoms): 43 to 86 s each on 16 vCPUs (AMD EPYC).", "RPBE single point on a slab in our DFT code, with a search for lower electronic states, 2 runs (87 to 90 atoms): 48 to 70 s each on 16 vCPUs (AMD EPYC).", "searches for saddles and their ends with a learned potential, and not DFT (90 atoms): 20 s on one shared H100.", "rev-vdW-DF2 force constants of an adsorbate by finite differences in our DFT code (90 atoms): 396 s on 16 vCPUs (AMD EPYC)."]}